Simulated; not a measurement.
{"formula": "Ce2Pt8P", "space_group": "Amm2", "property": "phonon-limited electrical resistivity", "method": {"name": "An attempt at harmonic phonons and their coupling to each spin's electrons by linear response in PBEsol, without spin–orbit coupling", "program": "dft", "known_error": "It leaves out magnons and disorder of the spins, and in our tests it gave 0.24 to 0.79 times the measured resistivities of seven magnets that are ordered at 300 K, and Fe's current a polarisation of 21%, against 77% measured in a film (arXiv:2412.20531), but no crystal in those tests has f electrons among its bands."}, "notes": ["It's in PBEsol since we don't run r²SCAN's linear response on magnets.", "The remaining notes are on the crystal's structure and ground state.", "r²SCAN leaves the 4f electron of trivalent Ce at the Fermi level, which can make an insulator a metal. A partly filled 4f shell has several states in r²SCAN, and a calculation can end in one that is up to 0.1 eV per atom above the lowest.", "r²SCAN can give a metal moments that are too large, or that the real one lacks, and can choose the wrong order."], "caution": "Some of these results are doubtful; see the notes after them.", "structure": {"cell": {"a": 4.272, "b": 17.46, "c": 5.42}, "sites": [["Ce", "4d", 0, 0.1244, 0], ["Pt", "2a", 0, 0, 0.4898], ["Pt", "2b", 0.5, 0, 0.8636], ["Pt", "4d", 0, 0.2008, 0.5024], ["Pt", "4e", 0.5, 0.1097, 0.4949], ["Pt", "4e", 0.5, 0.247, 0.7592], ["P", "2b", 0.5, 0, 0.2717]], "relaxed_in": "r²SCAN", "starting_structure": "a calculated one from the Materials Project"}, "values": {"resistivity_300K_microohm_cm": null}, "ground_state": {"method": "r²SCAN", "program": "dft", "energy_above_hull_meV_per_atom": 0, "magnetic_order": "ferromagnetic", "kind_of_order_is_decided_in_this_method": false}, "notes_on_the_results": {"notes": ["No value is given. PBEsol loses or turns 58% of its moments, so the response would be of another state than the ground state's. Either state may be the real one. PBEsol treats the f electrons of Ce as ordinary band electrons, which is wrong where they are nearly localised.", "Its moments change by 100% with the smearing and k-points of the linear response, so they are too fragile for it.", "The run wasn't on the structure given, but on the one to which it relaxes again in PBEsol.", "The remaining notes are on the crystal's structure and ground state.", "The magnetic order is undecided, since the lowest states are too close to rank with confidence."]}, "run_times": {"this_property": ["PBEsol single point (11 atoms, 48 k-points, spin-polarised): 22 s on 4 vCPUs (Intel Xeon).", "PBEsol single point (11 atoms, 432 k-points, spin-polarised): 14 s on 16 vCPUs (AMD EPYC).", "PBEsol relaxation (11 atoms, 224 k-points, spin-polarised, 5 steps): 14 s on 16 vCPUs (AMD EPYC).", "PBEsol DFPT electron–phonon coupling with its ground state and Boltzmann resistivity, with its SCF unconverged (11 atoms, 243 k-points, 9-point q-mesh, spin-polarised): 4.1 h on 60 vCPUs (Intel Xeon).", "Together these used 245 vCPU-hours."]}}